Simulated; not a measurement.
{"property": "how strain changes a point defect's energies", "host": "rock-salt TiN", "formula": "TiN", "defect": "Si on a site of Ti", "symbol": "Si_Ti", "method": "Plane-wave PAW DFT, in a supercell of 128 sites with 6×6×6 k-points, Methfessel–Paxton smearing of 0.2 eV and the defect's own symmetry, at 0 K and without vibrations, dispersion or spin–orbit coupling. It started on that site and was rattled and relaxed, and no other site was searched. PBEsol relaxed the atoms to 0.005 eV/Å without strain, and to 0.01 at each strain of the series. r²SCAN and RPBE each moved the atoms again, without strain. Each method has its own lattice and elastic constants, and its cutoff's middle is 510 eV in PBEsol, 570 eV in r²SCAN and 510 eV in RPBE. Each relaxed cell was searched for lower electronic states of that symmetry. A strained one starts from the unstrained structure and magnetic order, so another form may come lower under strain. Dipoles come from the stress less the perfect supercell's, averaged over the defect's own symmetry.", "known_error": "On about 4×4×4 k-points the main method (PBEsol, or RPBE in Fe, Co and Ni) missed 63 measured volumes of solutes and vacancies in elemental metals by just over 25% of their mean size on average, with every clear sign right, which narrowly fails a mark that was set beforehand. It was worst in iron and for both vacancies that were checked, whose contractions came out about twice the measured ones. No compound was checked. The series' departures from straight lines depend on the k-mesh, and are unsure.", "definitions": "Strain and stress are positive in tension. The conventional cell's a lies along x and its b in the plane of x and y, and tensors are listed as xx, yy, zz, yz, xz and xy. The elastic dipole is minus the formation energy's slope in the strain, with the atoms' chemical potentials fixed. The relaxation volume is that energy's slope in the pressure, where 1 Å³ is 6.24 meV/GPa. It's the crystal's change of volume at a fixed number of sites. An atom's listed neighbours are only its nearest, and may leave out bonds that are over about a tenth longer. Under biaxial strain the crystal is a film on the named plane with a free face, and under uniaxial stress a bar along the named direction with free sides, both by linear elasticity.", "notes": [], "host_crystal": {"space_group": "Fm-3m", "a_b_c_Å": {"PBEsol": [4.204, 4.204, 4.204], "r²SCAN": [4.232, 4.232, 4.232], "RPBE": [4.274, 4.274, 4.274]}, "volume_per_atom_Å3": {"PBEsol": 9.29, "r²SCAN": 9.47, "RPBE": 9.76}, "bulk_modulus_GPa": {"PBEsol": 301, "r²SCAN": 296, "RPBE": 262}, "elastic_constants_in_PBEsol_GPa": {"C11": 644, "C12": 129, "C44": 173}}, "structure_in_PBEsol": {"point_group_within_0.04_Å": "m-3m", "in_words": "One Si has 6 N at 1.94 Å, and lies on a site of Ti, which in the perfect crystal has 6 neighbours at a mean 2.10 Å.", "nearest_atoms_Å": ["Si 0.00 0.00 0.00", "N 1.94 0.00 0.00", "N 0.00 0.00 -1.94", "N 0.00 0.00 1.94", "N 0.00 -1.94 0.00", "N 0.00 1.94 0.00", "N -1.94 0.00 0.00"]}, "Bader_charges_and_volumes_in_PBEsol": "Si +2.92 e and 3.6 Å³; the perfect host's N -1.73 e and 10.8 Å³; the perfect host's Ti +1.73 e and 7.8 Å³", "elastic_dipole_eV": {"PBEsol": [-4.5, -4.5, -4.5, 0.0, 0.0, 0.0], "r²SCAN": [-5.1, -5.1, -5.1, 0.0, 0.0, 0.0], "RPBE": [-4.0, -4.0, -4.0, 0.0, 0.0, 0.0]}, "relaxation_volume_Å3": {"PBEsol": -2.4, "r²SCAN": -2.7, "RPBE": -2.4}, "slopes_of_the_formation_energy": {"meV_per_%_of_biaxial_strain": {"(0 0 1)": {"PBEsol": 72, "r²SCAN": 79, "RPBE": 61}}, "meV_per_%_of_strain_under_uniaxial_stress": {"[1 0 0]": {"PBEsol": 30, "r²SCAN": 33, "RPBE": 25}}}, "agreement_of_the_methods": "Each of the defect's volumes and slopes has 3 methods. Of the 3 that aren't close to zero, they agree on every sign, and their range is a median 23% of the largest size.", "series_in_PBEsol": {"hydrostatic_pressure": {"volume_change_%": [-1.5, 0.0, 1.5], "pressure_GPa": [4.67, 0.0, -4.36], "defect": {"change_in_formation_energy_meV": [-71, 0, 64], "mean_distance_from_Si_to_its_6_nearest_N_Å": [1.934, 1.944, 1.953]}}, "biaxial_strain_on_(0 0 1)": {"strain_%": [-2.0, -1.0, 0.0, 1.0, 2.0], "stress_GPa": [-16.43, -7.69, 0.0, 6.76, 12.67], "volume_change_per_unit_strain": 1.6, "defect": {"change_in_formation_energy_meV": [-187, -82, 0, 62, 105], "mean_distance_from_Si_to_its_6_nearest_N_Å": [1.924, 1.934, 1.944, 1.954, 1.963]}}, "uniaxial_stress_along_[1 0 0]": {"strain_%": [-1.0, 0.0, 1.0], "stress_GPa": [-6.35, 0.0, 5.67], "volume_change_per_unit_strain": 0.67, "defect": {"change_in_formation_energy_meV": [-35, 0, 25], "mean_distance_from_Si_to_its_6_nearest_N_Å": [1.94, 1.944, 1.948]}}}, "run_times": ["PBEsol relaxation, in the DFT code (128 atoms): 46 s on 32 vCPUs (AMD EPYC).", "PBEsol relaxation and search for lower states of the perfect supercell, in the DFT code (128 atoms): 64 s on 32 vCPUs (AMD EPYC).", "PBEsol relaxation and search for lower states, in the DFT code (128 atoms): 231 s on 32 vCPUs (AMD EPYC).", "PBEsol relaxations and searches for lower states under strain of the perfect supercell, in the DFT code, 3 runs (128 atoms): 137 to 483 s each on 32 vCPUs (AMD EPYC).", "PBEsol relaxations and searches for lower states under strain, in the DFT code, 3 runs (128 atoms): 372 to 1,357 s each on 32 vCPUs (AMD EPYC).", "r²SCAN relaxation and search for lower states of the perfect supercell, in the DFT code (128 atoms): 95 s on 32 vCPUs (AMD EPYC).", "r²SCAN relaxation and search for lower states, in the DFT code (128 atoms): 282 s on 32 vCPUs (AMD EPYC).", "RPBE relaxation and search for lower states of the perfect supercell, in the DFT code (128 atoms): 60 s on 32 vCPUs (AMD EPYC).", "RPBE relaxation and search for lower states, in the DFT code (128 atoms): 248 s on 32 vCPUs (AMD EPYC)."]}